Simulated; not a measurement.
{"material": "amorphous Ge₁₃Se₆₂Te₂₅", "nominal_atomic_percent": {"Ge": 13.0, "Se": 62.0, "Te": 25.0}, "how_its_cells_were_made": "A learned potential (a NEP) cooled 6 melts of about 100 atoms (starting temperature 1200 K) at 0.7 K/ps, under 0.3 GPa, and another, PET-MAD, annealed them. VASP, in r²SCAN+rVV10 without spin, then relaxed each glass's atoms and volume at 0 K. The melts were cooled under a load, which was chosen to bring six trial glasses near their measured densities. So fast a quench leaves more disorder than a real glass has, and the composition may really crystallise or unmix.", "cell": "Number 6 of 6. One cell's values scatter about the glass's.", "atoms_in_the_cell": {"Ge": 13, "Se": 62, "Te": 25}, "structure": {"method": "A learned potential's quench, last relaxed in r²SCAN+rVV10 by our DFT code.", "cubic_cell_side_angstrom": 14.704, "positions_angstrom": {"Ge": [[10.17, 9.45, 14.5], [8.94, 13.11, 4.15], [13.34, 11.43, 0.71], [10.27, 10.99, 6.62], [8.56, 10.16, 11.92], [4.09, 13.54, 3.35], [12.98, 1.7, 2.53], [8.28, 6.49, 1.04], [5.36, 7.01, 1.65], [2.52, 1.93, 7.43], [1.86, 8.98, 10.5], [11.68, 0.8, 5.21], [13.5, 13.76, 12.77]], "Se": [[9.64, 4.7, 0.39], [0.42, 7.73, 5.25], [9.53, 11.57, 10.26], [6.45, 9.5, 11.08], [13.21, 6.31, 5.68], [0.01, 6.49, 13.63], [10.22, 8.69, 7.26], [2.26, 6.6, 6.01], [5.59, 8.68, 6.78], [3.44, 7.29, 11.1], [8.24, 1.57, 2.23], [12.83, 5.42, 2.2], [4.75, 8.49, 3.35], [8.49, 13.89, 1.94], [9.37, 0.26, 5.58], [5.06, 0.93, 4.04], [11.99, 12.17, 7.8], [13.91, 13.58, 10.51], [11.2, 1.18, 11.04], [5.82, 12.52, 10.7], [4.94, 3.9, 10.05], [12.86, 14.25, 3.6], [0.62, 2.0, 2.36], [5.6, 11.99, 2.27], [6.66, 2.11, 0.68], [9.92, 8.23, 12.41], [1.33, 1.07, 5.56], [14.5, 4.01, 7.65], [7.12, 11.85, 5.09], [1.92, 9.59, 8.21], [12.51, 9.6, 14.17], [11.56, 12.96, 0.93], [7.73, 1.6, 9.63], [11.26, 13.16, 13.31], [12.13, 8.6, 8.62], [0.29, 12.45, 14.06], [1.85, 5.77, 1.97], [0.87, 8.61, 14.25], [0.88, 2.45, 9.09], [9.56, 8.36, 1.85], [6.61, 7.47, 14.37], [11.73, 2.94, 4.15], [14.31, 10.89, 2.76], [10.72, 11.51, 4.33], [3.55, 6.18, 0.38], [3.44, 12.44, 5.39], [8.12, 11.82, 7.26], [6.79, 1.93, 7.44], [2.77, 10.52, 12.08], [8.54, 11.16, 14.08], [5.77, 3.64, 12.28], [0.03, 14.23, 6.74], [14.28, 8.65, 10.9], [11.83, 1.91, 0.44], [12.85, 0.81, 7.33], [6.91, 5.59, 2.78], [8.74, 4.64, 9.6], [6.42, 13.89, 12.44], [6.86, 5.75, 6.14], [3.83, 0.3, 8.61], [2.39, 13.54, 1.73], [4.02, 3.62, 6.7]], "Te": [[9.93, 0.53, 8.86], [4.33, 10.38, 8.25], [3.06, 4.57, 4.51], [14.52, 6.19, 9.16], [4.28, 13.68, 14.38], [3.47, 10.42, 2.25], [9.25, 4.63, 12.33], [8.26, 3.62, 6.24], [0.65, 3.77, 0.54], [12.27, 5.99, 14.48], [5.14, 13.73, 6.78], [2.58, 4.99, 10.19], [13.67, 1.7, 13.42], [0.59, 8.47, 2.13], [7.78, 7.3, 10.17], [4.34, 2.23, 1.98], [5.74, 6.66, 8.37], [2.84, 0.63, 12.71], [9.2, 1.84, 12.47], [11.7, 7.13, 3.83], [12.08, 10.86, 10.01], [12.5, 5.12, 10.78], [3.18, 12.49, 10.53], [11.03, 4.39, 8.52], [3.59, 3.16, 13.54]]}}, "density": {"method": "The volume that VASP's r²SCAN+rVV10 gave after the learned potential's quench.", "known_error": "It was about 4% under the measured density in 32 chalcogenide glasses and films.", "g_per_cm3": 4.72}, "thermal_conductivity": {"method": "Calculated by the harmonic theory of Allen and Feldman, in r²SCAN+rVV10 without spin, by our plane-wave PAW DFT code. That relaxed the cell's atoms again at its volume, to 0.003 eV/Å, and found its force constants by perturbation theory, at 300 eV and Γ. They were interpolated to 4×4×4 wavevectors. The long-ranged forces of the Born charges are left out in this cell, where the filled and empty levels at that k-point, which may be a defect's, lie within 0.5 eV, and the levels there are smeared by 0.05 eV. A mode's diffusivity sums its couplings to the others by the heat flux, and we gave that sum's delta function a Gaussian's standard deviation of 0.33 meV, which is four spacings of the lower half of the modes. The modes have Bose–Einstein statistics, and the structure is frozen at every temperature. Anharmonicity, the long free paths of sound waves, any electrons' heat and a film's interfaces are left out.", "known_error": "It usually reads low, and it failed its check on changes. For about 35 chalcogenide glasses and films at room temperature, it gave a median of about 0.75 of the measured value, and 0.6 to 1.15 for eight in ten. Most bulk selenides read about 0.7, as did Ge₂Sb₂Te₅, the best-measured film, while one laboratory's films and two Te-rich glasses mostly read high. It followed the changes among bulk Ge–Ga–Se glasses, but among like tellurides it did worse than assuming none. Other temperatures are unchecked, and many such glasses soften or crystallise below 600 K.", "at_300_k_w_per_m_k": 0.138, "along_x_y_and_z_at_300_k_w_per_m_k": [0.151, 0.142, 0.12], "by_temperature_w_per_m_k": {"100 K": 0.129, "150 K": 0.134, "200 K": 0.136, "250 K": 0.137, "300 K": 0.138, "400 K": 0.138, "500 K": 0.138, "600 K": 0.139}}, "run_times": ["r²SCAN+rVV10 relaxation, perturbation theory and Allen–Feldman sums in our DFT code (100 atoms): 1,165 s on 16 vCPUs (AMD EPYC)."]}